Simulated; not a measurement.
{"formula": "LuSeBr", "space_group": "Pmmn", "property": "band gap", "method": {"name": "HSE06, without phonons or spin–orbit coupling, but for the values that name the coupling", "program": "dft", "known_error": "In our tests on 150 semiconductors to which it gave 1 to 4 eV, HSE06 missed the measured gap by 0.3 eV on average, and was up to about 1 eV too narrow in ionic ones."}, "notes": ["In our tests on 16 gaps under 4 eV, HSE06 with the coupling was 0.2 eV narrower than measured on average, and it can be 1 eV narrower in an ionic crystal."], "caution": "The crystal's structure or ground state is in some doubt; see the notes after the results.", "structure": {"origin_choice": 2, "cell": {"a": 3.986, "b": 5.524, "c": 7.901}, "sites": [["Lu", "2a", 0.25, 0.25, 0.1399], ["Se", "2b", 0.25, 0.75, 0.109], ["Br", "2b", 0.25, 0.75, 0.6207]], "relaxed_in": "r²SCAN+rVV10", "starting_structure": "a calculated one, made by putting other elements into a structure from the Materials Project or the Crystallography Open Database and relaxing it with the learned potential PET-OMat"}, "values": {"band_gap_eV": 3.12, "gap_type": "direct", "valence_top_at": "Γ", "conduction_bottom_at": "Γ", "least_direct_gap_eV": 3.12, "band_gap_with_spin_orbit_eV": 3.02}, "ground_state": {"method": "r²SCAN+rVV10", "program": "dft", "energy_above_hull_meV_per_atom": 0, "band_gap_eV": 2.57, "magnetic_order": "none"}, "notes_on_the_results": {"notes": ["The gap with spin–orbit coupling is HSE06's, less the 0.10 eV that the coupling takes from the gap in r²SCAN on this structure.", "The remaining notes are on the crystal's structure and ground state.", "The crystal's relaxation moved far from the starting structure."]}, "run_times": {"this_property": ["HSE06 single point (6 atoms, 64 k-points): 22 s on 16 vCPUs (Intel Xeon).", "r²SCAN single point, 2 runs (6 atoms): 10 s (48 k-points) and 13 s (210 k-points) on 4 vCPUs (Intel Xeon).", "r²SCAN single point with band energies, 3 runs (6 atoms, 48 k-points): from 9 s (bands at 8 k-points) to 18 s (bands at 87 k-points) on 4 vCPUs (Intel Xeon), summing to 36 s.", "r²SCAN+SOC single point with band energies (6 atoms, 48 k-points, with a search for the band edges over many further k-points): 10 s on 16 vCPUs (Intel Xeon).", "Together these used 12 vCPU-minutes.", "Of these, the runs added for a study of the band edges with spin–orbit coupling (methods run: r²SCAN, r²SCAN+SOC) used 6.6 vCPU-minutes.", "A calculation may also rest on runs that weren't added for it."]}}